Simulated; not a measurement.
{"step": "SiICH3* → CH3* + SiI*", "face": "Ti₅Si₃(0001)", "about": "Part of a network of reactions for the thermal atomic layer deposition of Ti5Si3 on itself. The slab was cut from the crystal at rev-vdW-DF2's lattice (a = 7.444, c = 5.105 Å), and is 7.7 Å thick, with its lowest 53% of atoms held and Si and Ti outermost. In rev-vdW-DF2 it had the lowest surface energy of 13 endings of 3 low-index faces that aren't polar, each in its smallest cell, at chemical potentials midway between those of the film's equilibria with its two neighbouring solids. It's a magnet in rev-vdW-DF2, with up to 0.3 μB on an atom, and the learned potentials that proposed its structures take no spin. In rev-vdW-DF2's tests of this slab with Cl, CO and an adatom, a finer k-mesh than the energies' moved an energy of adsorption by up to 0.005 eV (0.2%), and more held layers by 0.08 eV (3.8%), where the percentages are of those energies' mean size. The moments lie in the slab's held underside, and the calculated crystal has none. They vary by a few μB a cell with the method and the k-mesh, at little cost in energy. r²SCAN+rVV10 would make the clean slab a stronger magnet, and 10 meV an atom lower than without spin, but that state isn't used.", "method": "Plane-wave PAW DFT in our DFT code. rev-vdW-DF2 made the structures and vibrations, from starts that learned potentials proposed, and r²SCAN+rVV10, optB88-vdW and RPBE are single points on those structures. optB88-vdW is close kin to rev-vdW-DF2, so their agreement shows little, and RPBE has no dispersion, so it binds large fragments too weakly. A star marks what is adsorbed. Each fragment is alone in its cell on a clean face, where a film that grows is crowded and rough. Energies are electronic, with no zero-point energy unless they say so. The slab is Ti54Si36, with its lowest 48 atoms held, in a cell of 1.44 nm² by 25 Å, with a dipole correction. Its k-mesh is 2×2 shifted for structures and 3×3 shifted for energies, which are extrapolated from a Gaussian smearing of 0.2 eV. Each energy had a search for lower electronic states. rev-vdW-DF2's also tested for a magnet, and the other methods have spin only where it found one. Wavenumbers are with the slab held still, so by the reduced mass the stretch of a bond to one of its atoms is too low, by up to about half where that atom is much the lighter. Reactants and products are each at their lowest found, and apart, from runs that aren't among those timed here. Atoms count as bonded within 1.22 times the sum of their covalent radii plus 0.1 Å, and hollows of different stacking aren't told apart.", "search": "The learned potential PET-MAD began 18 scans and 40 guesses with the bonds half made, and refined the lowest, which it also tried at 24 other places. Another learned potential climbed from 32 copies of the lowest tops. DFT tried 3 of the lowest paths, and a lower one may exist. Moves between sites and conformers are taken to be faster than the step. One calculator jumped between all these structures, which is the likely cause of any warning on its trajectory's energy.", "known_errors": ["Against 15 barriers of small molecules on Ru, Rh, Ir and NiAl, derived from measurements (three are those of functionals that match molecular beams, one of them RPBE), the mean absolute error was 0.41 eV (46% of the mean size) in rev-vdW-DF2, 0.50 (55%) in r²SCAN+rVV10, 0.35 (39%) in optB88-vdW and 0.16 (18%) in RPBE. On average rev-vdW-DF2 put the 7 from the gas 0.56 eV (77%) too low, the 5 splittings on the surface 0.29 eV (31%) too low and the 3 recombinations 0.28 eV (22%) too high. In rev-vdW-DF2, 29 differences between them of over 0.2 eV (0.87 on average) were 58% off, and 86% had the right sign. So rev-vdW-DF2 missed our pass mark (0.2 eV and 25%, with differences under 50% off and 85% right in sign). RPBE met it. Trends between faces are barely tested. No measured case had a halogen, a precursor or a large ligand, or was on Mo or a silicide.", "A random 162 steps were searched again on PET-MAD alone, about three times as hard and from another seed. In rev-vdW-DF2 its top was over 0.1 eV lower (about 14% of a typical barrier) in 24, and that much higher in 11. Only 10 of the lower ones were converged saddles that lead to the products, and those were at most 0.5 eV lower.", "As a test of the program alone, VASP made r²SCAN+rVV10 single points on the same structures for 1099 steps of smaller fragments without spin. Its barriers differed from our DFT code's by a mean 0.004 eV (0.6% of their mean size), and by at most 0.03."], "outcome": "The top is a saddle that was converged on DFT's forces, with a negative curvature along its mode. DFT relaxations from its two sides gave the structures before and after it. Those could stop at 0.05 eV/Å, so either may be a shelf and no true minimum.", "top_above_the_reactants_eV": {"rev-vdW-DF2": 1.23, "r²SCAN+rVV10": 1.32, "optB88-vdW": 1.22, "RPBE": 1.24, "range": "0.10 eV, 8% of their mean size (0.10 eV without RPBE)"}, "reaction_energy_eV": {"rev-vdW-DF2": -0.31, "r²SCAN+rVV10": -0.28, "optB88-vdW": -0.24, "RPBE": -0.09, "range": "0.22 eV, 96% of their mean size (0.07 eV without RPBE)", "signs": "agree"}, "rates": {"about": "By transition-state theory, at kT/h over the highest in free energy of the top and the two sides, with no tunnelling, diffusion or count of equivalent paths. Where two fragments meet, a constant is per site, and is to be multiplied by both coverages. The adsorbate's atoms vibrate harmonically on a rigid slab, with imaginary modes and those under 50 cm⁻¹ raised to that, which understates the entropy of what is loosely bound.", "°C": [200, 300, 400], "forward": {"rev-vdW-DF2_zero_point_change_to_the_top_eV": -0.08, "rev-vdW-DF2_prefactor_over_the_top_at_300_°C_per_s": "2.4e+13", "log10_rate_constant_per_s": {"rev-vdW-DF2": [1.0, 3.2, 4.8], "r²SCAN+rVV10": [0.0, 2.4, 4.1], "optB88-vdW": [1.1, 3.4, 4.9], "RPBE": [0.9, 3.2, 4.7], "range": [1.1, 1.0, 0.8], "range_without_RPBE": [1.1, 1.0, 0.8]}}, "backward": {"rev-vdW-DF2_zero_point_change_to_the_top_eV": -0.04, "rev-vdW-DF2_prefactor_over_the_top_at_300_°C_per_s": "4.2e+13", "log10_rate_constant_per_s": {"rev-vdW-DF2": [-2.4, 0.5, 2.5], "r²SCAN+rVV10": [-3.1, -0.1, 2.0], "optB88-vdW": [-1.5, 1.2, 3.1], "RPBE": [-0.1, 2.4, 4.1], "range": [3.0, 2.5, 2.1], "range_without_RPBE": [1.6, 1.3, 1.1]}}}, "in_rev-vdW-DF2": {"apart": {"SiICH3*": "C to 1 Ti; H to 1 Ti; Si to 3 Ti; I to 1 Ti", "CH3*": "C to 3 Ti", "SiI*": "Si to 1 Si and 3 Ti; I to 1 Ti"}, "along_the_path": {"before": {"eV_against_the_top_on_the_structures_mesh": -1.24, "parting_C1–Si5_Å": 1.92, "bonded": "C to 1 Ti; H to 1 Ti; Si to 3 Ti; I to 1 Ti"}, "top": {"eV_against_the_top_on_the_structures_mesh": 0.0, "parting_C1–Si5_Å": 3.58, "bonded": "C to 1 Ti; Si to 1 Si and 3 Ti; I to 1 Ti"}, "after": {"eV_against_the_top_on_the_structures_mesh": -0.13, "parting_C1–Si5_Å": 3.89, "bonded": "C to 1 Si and 1 Ti; H to 1 Ti; Si to 1 Si and 3 Ti; I to 1 Ti"}}, "at_the_top": {"bonds_to_the_slab_Å": {"C1–Ti(s)": [2.13], "Si5–Ti(s)": [2.38, 2.62, 3.08], "Si5–Si(s)": [2.65], "I6–Ti(s)": [2.97]}, "own_bonds_Å": {"C1–H2": 1.1, "C1–H3": 1.11, "C1–H4": 1.11, "Si5–I6": 2.51}, "bader_charge_e": -1.1, "bader_charges_e": {"C1": -0.46, "H2": 0.02, "H3": -0.01, "H4": 0.01, "Si5": -0.23, "I6": -0.43}, "work_function_eV": {"clean": 4.54, "with_it": 4.51}, "d_band_centre_of_the_bonded_atoms_when_clean_eV": 0.95, "moment_of_the_cell_μB": {"clean": 2.07, "with_it": 2.57}, "largest_move_of_a_slab_atom_Å": 0.31, "wavenumbers_cm-1": "35 41 54 97 108 119 149 213 279 396 398 531 1080 1330 1365 2830 2937 3026", "structure_Å": "C1 0.00 0.00 2.04; H2 0.17 -0.98 2.51; H3 0.83 0.67 2.35; H4 -0.97 0.40 2.40; Si5 -0.23 3.55 1.66; I6 1.97 3.80 2.86; Ti(s) -0.02 0.90 0.11; Ti(s) -1.70 3.65 -0.20; Ti(s) 1.70 3.67 -0.10; Si(s) -0.03 5.60 0.01"}}, "doubts": ["Some of these results are doubtful; see the notes after them."], "notes_on_the_results": {"doubts": ["SiICH3* has no spin in r²SCAN+rVV10, which would make the slab a stronger magnet. Its energy includes rev-vdW-DF2's change with spin less the clean slab's, of -0.01 eV.", "SiICH3* had the program's warning on its electronic state: unconfirmed state.", "CH3* has no spin in r²SCAN+rVV10, which would make the slab a stronger magnet. Its energy includes rev-vdW-DF2's change with spin less the clean slab's, of -0.03 eV.", "CH3* had the program's warning on its electronic state: unconfirmed state.", "SiI* has no spin in r²SCAN+rVV10, which would make the slab a stronger magnet. Its energy includes rev-vdW-DF2's change with spin less the clean slab's, of -0.01 eV.", "SiI* had the program's warning on its electronic state: unconfirmed state.", "On a rigid slab the saddle has no imaginary mode, so its lowest one is left out of the rates.", "The top has no spin in r²SCAN+rVV10, which would make the slab a stronger magnet. Its energy includes rev-vdW-DF2's change with spin less the clean slab's, of -0.01 eV.", "The top had the program's warning on its electronic state: unconfirmed state."]}, "run_times": ["a search for a fragment's poses with the learned potential PET-MAD (96 atoms): 1,045 s on 16 vCPUs (Intel Xeon).", "a search for a step's saddles with the learned potential PET-MAD (96 atoms): 1,644 s on 16 vCPUs (Intel Xeon).", "rev-vdW-DF2 search for a saddle and its ends in our DFT code, with the learned potential PET-MAD choosing the steps, 2 runs (96 atoms): 1,730 to 17,521 s each on 16 vCPUs (AMD EPYC, Intel Xeon).", "rev-vdW-DF2 relaxation of a slab in our DFT code (90 atoms): 360 s on 16 vCPUs (AMD EPYC).", "rev-vdW-DF2 single point on a slab in our DFT code, with a search for lower electronic states, 5 runs (90 to 96 atoms): 38 to 9,352 s each on 16 vCPUs (AMD EPYC, Intel Xeon).", "r²SCAN+rVV10 single point on a slab in our DFT code, with a search for lower electronic states, 2 runs (90 to 96 atoms): 186 to 334 s each on 16 vCPUs (AMD EPYC, Intel Xeon).", "optB88-vdW single point on a slab in our DFT code, with a search for lower electronic states, 2 runs (90 to 96 atoms): 889 to 3,428 s each on 16 vCPUs (AMD EPYC, Intel Xeon).", "RPBE single point on a slab in our DFT code, with a search for lower electronic states, 2 runs (90 to 96 atoms): 758 to 1,175 s each on 16 vCPUs (AMD EPYC).", "searches for saddles and their ends with a learned potential, and not DFT (96 atoms): 32 s on one shared H100.", "rev-vdW-DF2 force constants of an adsorbate by finite differences in our DFT code (96 atoms): 1,481 s on 16 vCPUs (AMD EPYC)."]}